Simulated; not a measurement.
{"series": "Crystals of M3(C5BrF6N2)3 (C5BrF6N2 is FC(F)(F)c1n[n-]c(C(F)(F)F)c1Br)", "what_changes": "the metal M, or the crystal's form", "about": "These values are gathered from the members' own records, and the series may have further members that aren't given here. A pair of members is compared in the methods that have both. The methods disagree on it if two put it in opposite orders, each by more than any stated margin, and it's otherwise too close to tell if one is within that margin. Signs are counted likewise. A percentage is null where the mean size is within the margin. Agreement between methods doesn't show that they're right.", "quantities": [{"quantity": "the static energy of sublimation, in kJ/mol", "methods_and_checks": ["Plane-wave PAW DFT in VASP 6.6.1, at 520 eV, without spin–orbit coupling. rev-vdW-DF2 relaxed the crystal, with its cell and in its starting symmetry unless a mode at Γ proved clearly unstable, and the free molecule. r²SCAN-D4, r²SCAN+rVV10 and, in all but the dearest crystals, PBE0-D4 are single points on those structures. The compound is taken to stay this crystal and to evaporate whole: melting, other crystal forms, the loss of a ligand and decomposition weren't calculated, so a value doesn't show that it can be sublimed. In a check against measurements, rev-vdW-DF2 met our marks for enthalpies and temperatures, but missed our mark for changes between like compounds. They're mostly halides, carbonyls, cyclopentadienyls and β-diketonates, with no amide or alkoxide. Some vibrations, single points and gases' shapes were redone after its first scores. On 69 measured crystals the enthalpy's mean error was 13% in rev-vdW-DF2, 13% in r²SCAN-D4, 19% in r²SCAN+rVV10 and 11% in PBE0-D4, with biases of +8%, +3%, +17% and +3%. Part of that is the measurements', as two of one compound differ by 13% on average, in the 39 that have several. In rev-vdW-DF2 the change between 92 like pairs was off by 14 kJ/mol (81% of its mean size), with the right sign in 40 of the 53 changes of 10 kJ/mol or more. On 29, the kelvins at which a measured pressure is reached were off by 8%, 12%, 8% and 12%, in that order of methods, and the pressures by a mean 1.0, 1.6, 1.0 and 1.7 powers of ten. For the 16 metal-organics, hypothetical packings included, log10 of the calculated pressure over the measured one averaged +1.2, +1.9, +0.1 and +2.4, and 9 M(acac)3's entropies of sublimation were 12 to 20% too high, which r²SCAN+rVV10's high enthalpies offset. Hypothetical packings were off by 24% in 25 enthalpies and 15% in 6 temperatures, in rev-vdW-DF2. The worst temperature, ZrBr4's, was off by -44%."], "members": [{"member": "Cu3(C5BrF6N2)3 in P2_1/c, COD 4336871", "rev-vdW-DF2": 179.9, "r²SCAN-D4": 185.4, "r²SCAN+rVV10": 218.5}, {"member": "Ag3(C5BrF6N2)3 in Pbca, COD 4336869", "rev-vdW-DF2": 200.2, "r²SCAN-D4": 211.4, "r²SCAN+rVV10": 249.4}], "agreement": {"margin": 2.0, "all methods": {"on_each_member's_sign": {"agree": 2, "disagree": 0}, "on_each_pair's_order": {"agree": 1, "disagree": 0}}, "r²SCAN-D4 against rev-vdW-DF2": {"on_each_member's_sign": {"agree": 2, "disagree": 0}, "on_each_pair's_order": {"agree": 1, "disagree": 0}, "mean_difference": 8.35, "mean_absolute_difference_as_percent_of_the_mean_size": 4.4, "mean_absolute_difference_in_changes_between_members_as_percent_of_their_mean_size": 28.1}, "r²SCAN+rVV10 against rev-vdW-DF2": {"on_each_member's_sign": {"agree": 2, "disagree": 0}, "on_each_pair's_order": {"agree": 1, "disagree": 0}, "mean_difference": 43.9, "mean_absolute_difference_as_percent_of_the_mean_size": 23.1, "mean_absolute_difference_in_changes_between_members_as_percent_of_their_mean_size": 52.2}}}]}